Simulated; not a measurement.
{"formula": "BeP2", "space_group": "C2/c", "property": "barrier to an ion's migration", "of": {"ion": "Be", "charge": 2, "mechanism": "interstitial", "path": "the easiest that leads in all three directions"}, "method": {"name": "r²SCAN in a supercell, on paths from nudged elastic bands in the learned potential PET-MAD", "program": "The DFT code, with UPET 0.3.1 and ASE 3.30 for the paths", "known_error": "For insulators' own interstitials we have compared only four barriers with measurements, and plain r²SCAN was 0.2 to 0.4 eV too low for F in three fluorites, and 0.06 for Ag in AgBr."}, "notes": ["The barrier is the least energy, above the lowest form of one isolated interstitial, at which the hops that were found join into one network in three directions. The energy to make the interstitial, its binding to other defects, and zero-point motion are left out.", "The potential's own values, the hops' lengths and the size corrections come from structures that the learned potential PET-MAD relaxed and DFT didn't. The potential was trained on r²SCAN, and has no notion of charge.", "Each energy has its own size correction, for the strain between the defect and its periodic copies, which the potential finds in a cell of 288 atoms.", "Fixed settings of the search for hops, unless a run says otherwise: BFGS relaxes the defect's forms to 0.015 eV/Å or for 150 steps, whichever comes first. A band starts with 5 to 9 images between its ends, and has springs of 1 eV/Å² and the improved tangent. FIRE moves it to 0.3 eV/Å or for 25 steps, and then, with its top image climbing and looser limits for the others, to 0.04 eV/Å or for 80 steps. A band that passes a resting place is split there. A top image that hasn't settled is then moved on its own, by BFGS. A hop is given up if its ends relax to other places, if over 0.12 eV/Å is left on its top image, or if an atom jumps over 2.2 Å between images. In a larger cell BFGS relaxes each form and saddle to 0.01 eV/Å or for 110 steps, with a saddle kept from moving along its band. Any band still running 120 minutes into the search is stopped, and so is any relaxation at 180 minutes.", "Fixed settings of DFT's correction of a hop: it takes up to 10 quasi-Newton steps, which start from the potential's force constants and move no atom over 0.2 Å. They end once the next is predicted to change the energy by under 0.02 eV, or 0.06 after the last that is allowed, and that change is added. A saddle whose first forces reach 0.15 eV/Å (rms) is also tested by a step off it, if any step is left."], "caution": "Some of these results are doubtful; see the notes after them.", "structure": {"cell": {"a": 10.041, "b": 10.04, "c": 7.923, "beta": 108.42}, "sites": [["Be", "8f", 0.0835, 0.1864, 0.0765], ["Be", "8f", 0.1703, 0.4394, 0.4269], ["P", "4e", 0, 0.067, 0.25], ["P", "4e", 0, 0.5578, 0.25], ["P", "8f", 0.0807, 0.312, 0.5796], ["P", "8f", 0.1659, 0.064, 0.9158], ["P", "8f", 0.2462, 0.3122, 0.2531]], "relaxed_in": "r²SCAN", "starting_structure": "a calculated one from the Materials Project"}, "values": {"barrier_in_all_three_directions_eV": 0.59, "hops_calculated_in_DFT": [{"between": "form B and form C", "length_Å": 2.41, "saddle_above_the_lowest_form_eV": 0.42}, {"between": "form B and form E", "length_Å": 2.23, "saddle_above_the_lowest_form_eV": 0.46}, {"between": "form C and form C", "length_Å": 2.05, "direction": "along ⟨111⟩", "saddle_above_the_lowest_form_eV": 0.52}, {"between": "form E and form E", "length_Å": 2.04, "saddle_above_the_lowest_form_eV": 0.55}, {"between": "form D and form C", "length_Å": 2.1, "saddle_above_the_lowest_form_eV": 0.59}, {"between": "form D and form E", "length_Å": 2.09, "saddle_above_the_lowest_form_eV": 0.61}, {"between": "form B and form G", "length_Å": 2.07, "saddle_above_the_lowest_form_eV": 0.62}, {"between": "form A and form F", "length_Å": 2.5, "saddle_above_the_lowest_form_eV": 0.68}, {"between": "form A and form G", "length_Å": 2.47, "saddle_above_the_lowest_form_eV": 0.71}, {"between": "form C and form F", "length_Å": 2.12, "saddle_above_the_lowest_form_eV": 0.75}], "energy_above_the_lowest_form_eV": {"form B": 0.0, "form A": 0.02, "form D": 0.19, "form C": 0.24, "form E": 0.29}, "neighbours_of_the_moving_ion": {"at_the_limiting_saddle": "5 P at 2.10 to 2.27 Å and 1 Be at 2.14 Å", "nearest_other_atom_there": "P at 3.12 Å", "nearest_P_there_had_they_not_moved": "2.04 to 2.17 Å"}, "size_correction_in_the_barrier_eV": 0.01, "by_the_learned_potential_alone": {"barrier_in_all_three_directions_eV": 0.47, "energies_along_the_limiting_hop_without_size_correction_eV": [0.13, 0.26, 0.47, 0.43, 0.35, 0.2, 0.11], "limiting_hop_bows_by_Å": 0.0}}, "ground_state": {"method": "r²SCAN", "program": "dft", "energy_above_hull_meV_per_atom": 0, "magnetic_order": "none"}, "notes_on_the_results": {"notes": ["The supercell has 48 atoms and repeats every 9.4 Å, with the crystal's lattice held. The interstitial is made by adding Be²⁺, against a uniform background charge, so no polaron goes with it.", "As the potential relaxes it, without DFT, the interstitial can rest in several forms. Form A is at (0.00, 0.31, 0.25), with 6 P at 2.45 Å and 4 Be at 2.27 to 2.31 Å. Form B, which is 0.02 eV higher, is at (0.24, 0.57, 0.26), with 6 P at 2.24 to 2.61 Å and 3 Be at 2.22 to 2.53 Å. Form C, which is 0.10 eV higher, is at (0.07, 0.07, 0.57), with 6 P at 2.23 to 2.43 Å and 1 Be at 2.09 Å. Form D, which is 0.12 eV higher, is at (0.00, 0.19, 0.75), with 4 P at 2.19 Å and 2 Be at 2.48 Å. Form E, which is 0.15 eV higher, is at (0.16, 0.70, 0.43), with 6 P at 2.24 to 2.43 Å and 1 Be at 2.10 Å. Form F, which is 0.28 eV higher, is at (0.31, 0.66, 0.07), with 6 P at 2.27 to 2.41 Å and 1 Be at 2.01 Å. Form G, which is 0.30 eV higher, is at (0.10, 0.46, 0.07), with 6 P at 2.29 to 2.36 Å and 1 Be at 2.01 Å.", "For 1 of the other forms, DFT's energy is that of a structure which the potential relaxed and DFT didn't, since DFT's forces on it were already small.", "On the potential's interstitial and saddle, r²SCAN found forces of 0.10 eV/Å (rms). Relaxing them in r²SCAN moved atoms by up to 0.12 Å. That took 2 steps for the interstitial and 1 step for the saddle.", "The easiest path, which crosses the crystal along ⟨110⟩, or along a like direction in a separate row, takes 0.55 eV, by a calculation that rests partly on structures which only the potential relaxed.", "In the supercell the potential has 0.43 eV for the saddle that limits its own easiest path, and on the same structures, with no atom moved, a second potential, PET-OMat, has 0.47 eV.", "The search follows a limited number of forms and hops, and can miss a lower path. Of 24 candidate hops, 14 were followed to a saddle.", "The remaining notes are on the crystal's structure and ground state.", "At its size, the gap in r²SCAN is typically 20 to 40% too narrow, by our tests, and can be under half the real one."]}, "run_times": {"this_property": ["The learned potential PET-MAD, relaxations and nudged elastic bands for an interstitial's hops (49 atoms, at least 14 paths, minima and saddles relaxed again with 289 atoms): 2.9 min on 16 vCPUs (Intel Xeon).", "The learned potential PET-MAD, finite-difference Hessian to precondition DFT's steps, 15 runs (49 atoms): 26 to 31 s each on 4 vCPUs (AMD EPYC), summing to 7.1 min.", "r²SCAN single point, 30 runs (49 atoms, 1 k-point, charged cell): 5 to 11 s each on 4 vCPUs (AMD EPYC), summing to 3.6 min.", "Together these used 89 vCPU-minutes."]}}